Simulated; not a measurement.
{"formula": "K2Pd(OH)6", "space_group": "R-3", "property": "relaxed structure and formation energy", "method": {"name": "r²SCAN", "program": "dft", "known_error": "On oxides and halides in our tests, it missed measured formation enthalpies by 0.07 eV per atom and volumes by 1% on average. Its competing phases and elements may have used any of our builds. Put on one zero, their energies agreed within 0.13 meV per atom in nine of ten, but about one magnetic run in fifty ended in another state."}, "notes": ["A learned potential took the relaxation's first steps, and DFT finished it. No distortion of lower symmetry was looked for, except any that an order of spins or orbitals brings, so the crystal may be unstable against one.", "The hull is built from a list of measured and predicted phases of these elements, in the same method. Most of those were relaxed by a learned potential and then loosely by DFT, which in a few left the potential's cell as it was.", "In our tests the cohesive energies of 22 transition metals missed by 0.4 eV per atom on average, and a compound carries its elements' errors in proportion.", "The formation energy leaves out zero-point energy, which matters with so much hydrogen.", "The formation energy is relative to bcc K, fcc Pd (ferromagnetic in r²SCAN, unlike the real metal; the moments lower that metal by about 10 meV per Pd atom), O₂ molecules and H₂ molecules.", "Our list of phases has no other structure of this formula, so none was compared.", "In our tests on compounds of Rh, Ir, Pd, Pt or Au with oxygen or a halogen, the gap in r²SCAN was typically 30 to 50% narrower than HSE06's, which may itself be too wide."], "structure": {"cell": {"a": 6.396, "c": 12.611}, "sites": [["K", "6c", 0, 0, 0.2872], ["Pd", "3a", 0, 0, 0], ["O", "18f", 0.0459, 0.4623, 0.7583], ["H", "18f", 0.0194, 0.5763, 0.7995]], "relaxed_in": "r²SCAN", "before_relaxation": {"source": "a calculated one, made by putting other elements into a structure from the Materials Project or the Crystallography Open Database and relaxing it with the learned potential PET-OMat", "space_group": "R-3", "cell": {"a": 6.497, "c": 12.68}, "sites": [["K", "6c", 0, 0, 0.2925], ["Pd", "3a", 0, 0, 0], ["O", "18f", 0.048, 0.4648, 0.7595], ["H", "18f", 0.0243, 0.5802, 0.8011]]}}, "values": {"formation_energy_eV_per_atom": -1.176, "energy_above_hull_meV_per_atom": 0, "cohesive_energy_eV_per_atom": 3.63, "band_gap_eV": 2.3, "gap_is_direct": true, "least_direct_gap_eV": 2.3, "density_g_per_cm3": 3.2, "volume_Å3_per_atom": 9.93, "magnetic_order": "none", "dimensions_of_bonding": 3, "is_polar": false, "nearest_neighbours_Å": {"O–H": 0.98, "Pd–O": 2.01, "K–O": 2.75}, "neighbours": {"K": "9 O (3 at 2.75, 3 at 2.88 and 3 at 2.96 Å)", "Pd": "6 O at 2.01 Å [PdO₆ octahedron]", "O": "1 H at 0.98 Å, 1 Pd at 2.01 Å and 3 K (1 at 2.75, 1 at 2.88 and 1 at 2.96 Å)", "H": "1 O at 0.98 Å, facing 1 O at 1.91 Å (O–H···O 162°)"}, "shortest_distances_of_other_pairs_Å": {"K–Pd": 3.62, "K–K": 3.87}, "lowest_mixture_of_other_formulas": [{"formula": "KOH·2H2O", "space_group": "Fdd2", "share_of_atoms": 0.6, "formation_energy_eV_per_atom": -1.222, "structure_is_from": "the Materials Project"}, {"formula": "K2Pd3O7", "space_group": "Pnma", "share_of_atoms": 0.267, "formation_energy_eV_per_atom": -0.888, "structure_is_by_analogy": true}, {"formula": "KOH·H2O", "space_group": "P2_1/c", "share_of_atoms": 0.133, "formation_energy_eV_per_atom": -1.302, "structure_is_from": "the Materials Project"}], "energy_above_that_mixture_meV_per_atom": -32}, "measured": ["Measured: density 3.18 g/cm³ (X-ray density, X-ray diffraction)."], "notes_on_the_results": {"notes": ["The relaxed crystal is itself among the listed phases, one from OQMD.", "No moments survive from a start with parallel spins.", "The band gap is direct, at the zone-boundary point k = (0, 0.5, 1). Here k is in the reciprocal axes of the conventional cell."]}, "run_times": {"relaxation_and_ground_state": ["The learned potential PET-MAD, first guess at the structure, which DFT may not use (15 atoms): 15 s on 4 vCPUs (AMD EPYC).", "r²SCAN single point, 2 runs (15 atoms): 8 s (4×4×4 k-mesh, spin-polarised) and 8 s (7×7×7 k-mesh) on 4 vCPUs (AMD EPYC).", "r²SCAN relaxation (15 atoms, 4×4×4 k-mesh, 7 steps): 10 s on 4 vCPUs (AMD EPYC).", "r²SCAN single point with band energies, 2 runs (15 atoms, 4×4×4 k-mesh): 6 s (bands at 9 k-points) and 12 s (bands at 72 k-points) on 4 vCPUs (AMD EPYC).", "Together these used 3.9 vCPU-minutes."]}}